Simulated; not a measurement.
{"what": "Modifying a surface, as before an etch: added N, on bare Cu(111)", "coverage": "9 N atoms in the cell, which is 13.7 per nm², or 3/4 for each (1×1) cell of the unreconstructed face", "series": "The coverage changes, through 1, 3, 4, 6, 9 and 12 in the cell.", "method": "Plane-wave PAW DFT in our DFT code, with a smooth cutoff centred on 570 eV, a shifted 4×4 mesh, a dipole correction, and Gaussian smearing of 0.2 eV, extrapolated to zero. Slabs and gases were relaxed in r²SCAN+rVV10. RPBE and rev-vdW-DF2 are single points on the r²SCAN+rVV10 structures and lattice, and of those only rev-vdW-DF2 has dispersion. The cell keeps the untreated lattice, so a modified layer can be strained. Energies have no zero-point, thermal or spin–orbit terms, and none is a barrier. Each slab's energy had a search for lower electronic states, spin-polarised ones included. Each gas is the lowest of a few shapes, in each functional's own lowest spin, which needn't be the measured ground state.", "starting_surface": "Cu₆₀, over 65.9 Å². The slab was cut from the bulk crystal, with 5 atomic layers. The lowest 2 are held at the bulk's places.", "search": "Basin hopping with short anneals, on the learned potentials PET-MAD-XS and PET-MAD-S (1.6), which have no spin, tried 6,984 structures, with the added atoms on the surface, in its bonds and beneath it. From the lowest, 200 more were tried on another learned potential. The lowest structures on like materials, at a lower coverage (repeated at other sites) and with other added elements were also tried here, first on a learned potential. The surface's own atoms could move, but none was added or lost. A structure didn't count if a molecule had come off, if two like added atoms had bonded, if one lay among the held atoms, or if it stood over 6 Å above the starting top. DFT calculated 20 of them and relaxed 16, with PET-MAD-S choosing the optimiser's steps. DFT ranked them without spin, apart from the few that had a search for lower states, and then tried 18 of the others again with spin. The lowest in this cell needn't be the real surface's form, nor one that it can reach.", "known_errors": "This kind's check against measurements passed for structures, and missed for energies and levels. In r²SCAN+rVV10, 25 bond lengths of adatoms on metals, Si and Ge were off by a mean 1.3% (0.03 Å), and the commonest site was right in all 30 layers, though for I on Ni(100) the lowest structure was a rebuilt one, and not the measured overlayer. It overbound H, O, Cl and I on metals by a mean 12% of the bond to the free atom (0.41 eV in 14 cases, against a mark of 8%), and by 28% in the four with a halogen. On those 14, rev-vdW-DF2 erred by 12% and RPBE by 5%. They take the lowest calculated coverage, which can be below the measured one. In r²SCAN+rVV10, eight changes of a work function, ionisation energy or electron affinity were off by a mean 38% (0.51 eV, against a mark of 25%), and 11 of 12 measured signs were right. The largest error was 87% (2.6 eV), for O on diamond, where the search found a rebuilt layer that the real surface needn't have. Against nine measured enthalpies of reactions among main-group gases, the bare electronic energies were off by a mean 2% (0.16 eV) in r²SCAN+rVV10, 8% in RPBE, 5% in rev-vdW-DF2 and 2% in HSE06. Against four of tungsten's fluorides, which also lack spin–orbit coupling, r²SCAN+rVV10 overbound by a mean 7% (0.9 eV). Removal energies haven't been checked against measurements, and aren't etch rates. They can jump by several eV between coverages, with how well the hole heals. Of about 1,600 whose remaining atoms another calculation also reached, a fifth were over 10% lower with the rest in its lowest known form. RPBE's removal energies can be far below the others'. In one test each on Si, TiN and HfO₂, relaxing the slabs in RPBE at its own volume raised them by 1, 5 and 19% (up to 0.65 eV), which closed under a fifth of that difference. A second search, twice as hard and from another seed, ended over 0.05 eV a cell above or below the first in 3 of 78 plain overlayers, and in 33 of 76 rebuilt layers. Those 33 differed by a median 3% of the mean reaction energy (0.04 eV), and four by over 10%. On the same structures and one k-point, VASP differed from our DFT code by a mean 0.7% in both 173 reaction energies (0.01 eV) and 100 removal energies (0.03 eV). Lower structures can still have been missed. A rebuilt layer's shift of levels depends on the structure that its search ended in, which all the methods share. In 76 such layers a second search moved it by a mean 22% (0.24 eV) in r²SCAN+rVV10, and by up to 2 eV, with a change of sign. It moved 78 plain overlayers' shifts by a mean 4%, and seven of those by 0.05 to 0.5 eV.", "lowest_structure_in_r²SCAN+rVV10": "Back bonds broken in the cell: 41. Added atoms that lie beneath a neighbour: 7. Atoms other than H, N, O, S and halogens that lie over 1.2 Å from the starting places that they best match: 5 Cu (up to 4.8 Å; 5 lifted by over 1.5 Å, and at most 4.6). New bonds among the surface's own atoms: 7 Cu–Cu.", "reaction_energies_eV (negative is downhill)": [{"reaction": "1/2 N₂(g) → N(surface)", "mean_from_the_starting_surface": {"r²SCAN+rVV10": 0.97, "RPBE": 1.52, "rev-vdW-DF2": 1.1}, "methods_on_its_sign": "they agree", "mean_from_6_to_9_in_the_cell": {"r²SCAN+rVV10": 1.26, "RPBE": 1.89, "rev-vdW-DF2": 1.44}}, {"reaction": "N(g) → N(surface)", "mean_from_the_starting_surface": {"r²SCAN+rVV10": -3.83, "RPBE": -3.54, "rev-vdW-DF2": -4.05}, "methods_on_its_sign": "they agree"}, {"reaction": "NH₃(g) → N(surface) + 3/2 H₂(g)", "mean_from_the_starting_surface": {"r²SCAN+rVV10": 1.96, "RPBE": 2.33, "rev-vdW-DF2": 1.94}, "methods_on_its_sign": "they agree"}], "taking_off_an_atom": {"about": "The energy to take one atom of the surface into the gas, alone or with ligands from within 5 Å. PET-MAD-S ranked up to 12 unlike atoms that have enough within that reach, mostly with only their own and the nearest others, and DFT relaxed what the easiest of those left behind. That had no further search, so each value is an upper bound on its reaction's energy in this cell. A lone atom was taken from a modified site. Bonds and moves are net changes, since a like atom can drop into the hole. Only these products were tried.", "from_this_surface": [{"leaves_as": "Cu(g)", "its_unpaired_electrons_in_r²SCAN+rVV10": 1, "energy_eV": {"r²SCAN+rVV10": 4.18, "RPBE": 2.78, "rev-vdW-DF2": 3.53}, "methods_on_the_sign": "they agree", "bonds_cut": {"Cu–Cu": 7, "Cu–N": 1}, "atoms_tried": 12, "largest_move_of_the_rest_Å": 0.15}], "from_the_starting_surface": [{"leaves_as": "Cu(g)", "its_unpaired_electrons_in_r²SCAN+rVV10": 1, "energy_eV": {"r²SCAN+rVV10": 5.08, "RPBE": 3.77, "rev-vdW-DF2": 4.41}, "methods_on_the_sign": "they agree", "bonds_cut": {"Cu–Cu": 9}, "atoms_tried": 1, "largest_move_of_the_rest_Å": 0.04}]}, "the_modified_layer": {"about": "All in r²SCAN+rVV10, as means over each group. For the surface's own atoms, two numbers are the values before and after the modification. Bonds are judged by distance. A back bond joins two of the starting surface's atoms, other than H and terminal groups, and counts as broken once it's 25% longer or another atom has gone into it. ICOHP (more negative for a stronger covalent bond, and not a bond energy) and the bond order ICOBI come from our DFT code's own, still provisional projection, and compare only between bonds of the same elements. Bader's charges are left out where their basins are in doubt. Löwdin's depend on the projection, and show only trends.", "added_atoms": [{"atoms": "5 N, bonded to 6 Cu, with at least one of those over 0.6 Å above it", "height_over_those_Å": 0.07, "Bader_charge_e": -1.32, "Löwdin_charge_e": -1.31, "N–Cu": {"length_Å": 1.909, "range_Å": [1.81, 2.0], "ICOHP_eV": -2.58, "ICOBI": 0.31}}, {"atoms": "2 N, bonded to 5 Cu, with at least one of those over 0.6 Å above it", "height_over_those_Å": 0.47, "Bader_charge_e": -1.28, "Löwdin_charge_e": -1.27, "N–Cu": {"length_Å": 1.883, "range_Å": [1.84, 1.96], "ICOHP_eV": -3.0, "ICOBI": 0.4}}, {"atoms": "2 N, bonded to 4 Cu", "height_over_those_Å": 0.57, "Bader_charge_e": -1.18, "Löwdin_charge_e": -1.22, "N–Cu": {"length_Å": 1.842, "range_Å": [1.79, 1.94], "ICOHP_eV": -3.42, "ICOBI": 0.47}}], "lowest_and_highest_added_atom_over_the_starting_top_Å": [-2.85, 2.63], "mean_distance_to_the_nearest_like_added_atom_Å": {"N": 3.63}, "the_surface's_atoms": [{"atoms": "10 Cu, bonded to 1 N of the added atoms", "rise_Å": 0.02, "Bader_charge_e": [0.01, 0.2], "change_of_Löwdin_charge_e": 0.18, "back_bonds_an_atom": {"before": 11.7, "kept": 10.3, "broken": 1.4}, "kept_back_bonds": {"to": "Cu", "length_Å": [2.515, 2.566], "ICOHP_eV": [-0.83, -0.74], "ICOBI": [0.103, 0.099]}}, {"atoms": "14 Cu, bonded to 2 N of the added atoms", "rise_Å": 0.44, "Bader_charge_e": [0.0, 0.47], "change_of_Löwdin_charge_e": 0.42, "back_bonds_an_atom": {"before": 10.3, "kept": 8.3, "broken": 2.0, "new": {"Cu": 0.2}}, "kept_back_bonds": {"to": "Cu", "length_Å": [2.513, 2.628], "ICOHP_eV": [-0.84, -0.5], "ICOBI": [0.112, 0.067]}}, {"atoms": "5 lifted Cu, bonded to 2 N of the added atoms", "rise_Å": 3.18, "Bader_charge_e": [-0.01, 0.57], "change_of_Löwdin_charge_e": 0.5, "back_bonds_an_atom": {"before": 10.2, "kept": 2.6, "broken": 7.6, "new": {"Cu": 2.2}}, "kept_back_bonds": {"to": "Cu", "length_Å": [2.512, 2.665], "ICOHP_eV": [-0.85, -0.44], "ICOBI": [0.121, 0.073]}}], "broken_back_bonds_in_the_cell": 41}, "levels_eV": {"work_function_before_and_after": {"r²SCAN+rVV10": [4.95, 5.05], "RPBE": [4.66, 4.75], "rev-vdW-DF2": [5.06, 5.19]}, "its_change": {"r²SCAN+rVV10": 0.1, "RPBE": 0.08, "rev-vdW-DF2": 0.13}}, "other_structures": {"others_that_r²SCAN+rVV10_relaxed_to_within_0.01_to_0.2_eV_a_cell": 5, "some_with_other_sites_or_bonds (which needn't be the next lowest)": [{"r²SCAN+rVV10_energy_above_this_one_eV_a_cell": 0.09, "added_atoms": "5 N bonded to 5 Cu, with at least one of those over 0.6 Å above it; 2 N bonded to 4 Cu; 2 N bonded to 6 Cu, with at least one of those over 0.6 Å above it. Broken bonds of the surface's own: 36. New ones: 7."}, {"r²SCAN+rVV10_energy_above_this_one_eV_a_cell": 0.21, "added_atoms": "5 N bonded to 5 Cu, with at least one of those over 0.6 Å above it; 2 N bonded to 4 Cu; 2 N bonded to 6 Cu, with at least one of those over 0.6 Å above it. Broken bonds of the surface's own: 42. New ones: 5."}]}, "structure": {"about": "Relaxed in r²SCAN+rVV10, in Cartesian Å, and without its 24 deepest atoms.", "cell": [[8.721, 0.0, 0.0], [-4.36, 7.553, 0.0], [0.0, 0.0, 28.0]], "added": ["N -1.72 3.50 12.82", "N 3.88 5.27 12.80", "N 0.78 1.10 11.88", "N 0.56 6.24 11.82", "N 6.36 1.41 9.71", "N 2.42 3.63 9.67", "N -2.19 6.34 9.39", "N -0.68 3.66 7.35", "N 3.54 6.34 7.35"], "others": ["Cu 5.44 4.38 12.73", "Cu -0.35 2.34 12.64", "Cu 2.19 5.86 12.59", "Cu 4.51 6.96 12.43", "Cu -0.59 4.88 12.40", "Cu 6.33 2.70 11.20", "Cu 3.53 4.27 11.18", "Cu 1.60 2.44 10.85", "Cu 5.67 0.06 10.78", "Cu 8.05 1.07 10.59", "Cu 1.56 0.07 10.56", "Cu 1.28 4.98 10.50", "Cu -0.70 6.38 10.46", "Cu 5.73 4.91 10.37", "Cu 7.12 2.60 8.52", "Cu 3.03 4.98 8.51", "Cu 7.18 0.10 8.47", "Cu 0.86 3.68 8.44", "Cu 0.76 6.29 8.30", "Cu -1.41 5.09 8.27", "Cu -3.61 6.45 8.26", "Cu 5.04 1.27 8.24", "Cu 2.97 2.47 8.20", "Cu 2.96 0.08 8.15", "Cu 4.35 2.50 6.14", "Cu 6.52 1.27 6.14", "Cu 4.36 0.02 6.13", "Cu 2.20 3.76 6.13", "Cu 2.20 1.26 6.12", "Cu 4.37 4.99 6.11", "Cu 6.49 3.77 6.11", "Cu 0.02 5.07 6.11", "Cu -2.18 6.31 6.09", "Cu 2.10 6.30 6.09", "Cu 0.05 2.46 6.07", "Cu 0.02 0.04 6.07"]}, "run_times": ["r²SCAN+rVV10 relaxation of the starting surface in our DFT code, with other functionals' single points (60 atoms): 831 s on 16 vCPUs (AMD EPYC).", "r²SCAN+rVV10 relaxations of a gas in our DFT code, with other functionals' single points, 5 runs (1 to 4 atoms): 29 to 352 s each on 8 vCPUs (AMD EPYC, Intel Xeon).", "relaxations with the treatment undone, on the learned potential PET-MAD-S (1.6): 27 s on 32 vCPUs (Intel Xeon).", "r²SCAN+rVV10 relaxations of the surfaces that products leave behind, in our DFT code, with other functionals' single points, 2 runs (59 to 68 atoms): 465 to 2,133 s each on 32 vCPUs (AMD EPYC, Intel Xeon).", "basin hopping on the learned potentials PET-MAD-XS and PET-MAD-S (1.6), 2 runs (69 atoms): 865 to 1,401 s each on 16 vCPUs (AMD EPYC, Intel Xeon).", "random changes to structures, with no calculation: 7 s on 4 vCPUs (Intel Xeon).", "relaxations with a learned potential, and not DFT, 5 runs (69 atoms): 1 to 31 s each on one shared H100.", "r²SCAN+rVV10 relaxations of a coverage's candidates in our DFT code, with other functionals' single points, 2 runs (69 atoms): 2,564 to 6,007 s each on 32 vCPUs (AMD EPYC)."]}